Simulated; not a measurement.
{"formula": "MgP3O9", "space_group": "Cc", "property": "band gap and magnetic moments under pressure", "method": {"name": "r²SCAN, from cells of slightly less and more volume with the shape and atoms relaxed, at 0 K", "program": "dft", "known_error": "In our tests of r²SCAN on nine mostly stiff crystals without moments, the gap's dE/d ln V was on average 1.0 eV from the measured one and its dE/dP 7 meV per GPa, though a soft crystal's error per GPa can be many times that, and those tests say nothing of a magnet's slopes."}, "notes": ["The remaining notes are on the crystal's structure and ground state.", "r²SCAN can choose the wrong magnetic order, or give one to a crystal that really has none."], "caution": "The crystal's structure or ground state is in some doubt; see the notes after the results.", "values": {"gap_slope_with_pressure_meV_per_GPa": 101, "gap_slope_with_log_volume_eV": -3.64, "least_direct_gap_slope_with_log_volume_eV": -3.72, "log_moment_slope_with_log_volume": 0.12, "hydrostatic_bulk_modulus_GPa": 36.1}, "structure": {"cell": {"a": 13.363, "b": 6.677, "c": 9.548, "beta": 129.13}, "sites": [["Mg", "4a", 0, 0.2237, 0], ["P", "4a", 0.138, 0.4147, 0.8259], ["P", "4a", 0.2653, 0.0817, 0.7783], ["P", "4a", 0.3607, 0.4034, 0.6723], ["O", "4a", 0.0462, 0.3297, 0.8459], ["O", "4a", 0.0825, 0.4941, 0.1444], ["O", "4a", 0.1456, 0.0146, 0.1213], ["O", "4a", 0.2257, 0.4183, 0.4703], ["O", "4a", 0.2426, 0.2501, 0.8723], ["O", "4a", 0.3408, 0.1855, 0.7232], ["O", "4a", 0.3558, 0.0696, 0.424], ["O", "4a", 0.3629, 0.4448, 0.2875], ["O", "4a", 0.4684, 0.3861, 0.6674]], "relaxed_in": "r²SCAN", "starting_structure": "a calculated one from the Alexandria database"}, "ground_state": {"method": "r²SCAN", "program": "dft", "energy_above_hull_meV_per_atom": 100, "band_gap_eV": 0.5, "magnetic_order": "ferromagnetic", "kind_of_order_is_decided_in_this_method": false}, "notes_on_the_results": {"notes": ["With 2% less and more volume (steps of 0.02 in ln V), and the shape and atoms relaxed, in the same magnetic order, the pressure changes by +0.75 and −0.69 GPa, which is a bulk modulus of 36.1 GPa. Each 1% of volume changes a by 0.34%, b by 0.18% and c by 0.25%, and the angles too.", "The r²SCAN gap changes by +75 meV when squeezed and by −71 meV when stretched, so dE/d ln V is −3.64 eV and dE/dP is 100.7 meV per GPa.", "The least direct gap changes by +76 meV when squeezed and by −72 meV when stretched, so its dE/d ln V is −3.72 eV and its dE/dP is 102.8 meV per GPa.", "The integral of the spin density's size, which is 0.09 μB per atom, changes by −0.24% when squeezed and by +0.24% when stretched, so d ln m/d ln V is 0.12. The net moment doesn't change.", "The remaining notes are on the crystal's structure and ground state.", "The magnetic order is undecided, since the lowest states are too close to rank with confidence.", "The gap depends on the order: in r²SCAN and on the same k-points, another state, with opposed spins and no net moment, has a gap that is 0.05 eV wider.", "Where a spin is spread over several atoms, as here, the gap in r²SCAN was typically about half of HSE06's in our tests."]}, "run_times": {"this_property": ["r²SCAN relaxation in a fixed cell, 7 runs (26 atoms, 135 k-points, spin-polarised): from 61 s (4 steps) to 1.9 min (8 steps) on 16 vCPUs (AMD EPYC), summing to 10 min.", "r²SCAN single point with band energies, 3 runs (26 atoms, 135 k-points, spin-polarised): from 39 s to 50 s (both of those: bands at 47 k-points) on 16 vCPUs (AMD EPYC), summing to 2.2 min.", "Together these used 3.2 vCPU-hours."]}}